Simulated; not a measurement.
{"formula": "Na4NpO5", "space_group": "I4/m", "property": "relaxed structure and formation energy", "method": {"name": "r²SCAN", "program": "dft", "known_error": "On compounds of Pa to Cm in our tests, with or without rVV10, it missed over 50 measured formation enthalpies by 0.07 to 0.08 eV per atom and 147 volumes by 2.2% on average."}, "notes": ["A learned potential took the relaxation's first steps, and DFT finished it. No distortion of lower symmetry was looked for, except any that an order of spins or orbitals brings, so the crystal may be unstable against one.", "The values with spin–orbit coupling rest on a further run, with no atom moved and the spins started along c. All the others leave it out. With Pa to Cm we haven't tested the coupling's effect on the formation energy against measurement, and it can differ much between functionals and between programs.", "The hull is built from a list of measured and predicted phases of these elements, in the same method. Most of those were relaxed by a learned potential and then loosely by DFT, which in a few left the potential's cell as it was.", "In our tests the cohesive energies of Th to Cm missed by up to 1 eV per atom.", "A label such as O1 counts that element's sites, in the structure's order.", "The formation energy is relative to bcc Na, α-Np and O₂ molecules.", "Our list of phases has no other structure of this formula, so none was compared.", "A partly filled 5f shell has several states in r²SCAN, and a calculation can end in one that is up to 0.1 eV per atom above the lowest, with another gap and another ranking of the magnetic orders.", "The moments on neptunium are the spins alone, without the orbital moment, which opposes the spin and is usually as large or larger. The real moments on neptunium, and their order, may be quite different, or they may vanish.", "Neptunium has no stable isotope, so this crystal is radioactive.", "With spin–orbit coupling a gap in r²SCAN is usually too narrow, so it needn't be nearer the real one than the gap without.", "r²SCAN can choose the wrong magnetic order, or give one to a crystal that really has none."], "caution": "Some of these results are doubtful; see the notes after them.", "values": {"formation_energy_eV_per_atom": -2.438, "energy_above_hull_meV_per_atom": 0, "cohesive_energy_eV_per_atom": 4.72, "band_gap_eV": 2.09, "gap_is_direct": true, "least_direct_gap_eV": 2.09, "density_g_per_cm3": 5.28, "volume_Å3_per_atom": 12.86, "magnetic_order": "antiferromagnetic", "kind_of_order_is_decided_in_this_method": true, "net_moment_μB_per_formula_unit": 0.0, "formation_energy_with_spin_orbit_eV_per_atom": -2.463, "band_gap_with_spin_orbit_eV": 1.66, "dimensions_of_bonding": 3, "is_polar": false, "nearest_neighbours_Å": {"Np–O": 2.0, "Na–O": 2.33}, "neighbours": {"Na": "6 O at 2.33 to 2.70 Å [NaO₆ octahedron, uneven bonds, angles 72 to 99°]", "Np": "6 O (4 at 2.00 and 2 at 2.31 Å) [NpO₆ octahedron, uneven bonds]", "O1": "2 Np at 2.31 Å and 4 Na at 2.37 Å", "O2": "1 Np at 2.00 Å and 5 Na at 2.33 to 2.70 Å"}, "shortest_distances_of_other_pairs_Å": {"Na–Na": 3.27, "Na–Np": 3.31}, "lowest_mixture_of_other_formulas": [{"formula": "Na5NpO6", "space_group": "C2/m", "share_of_atoms": 0.6, "formation_energy_eV_per_atom": -2.271, "structure_is_from": "the Materials Project"}, {"formula": "Na3NpO4", "space_group": "Fmmm", "share_of_atoms": 0.4, "formation_energy_eV_per_atom": -2.541}], "energy_above_that_mixture_meV_per_atom": -59}, "measured": ["Measured at 298 K: a = 7.535 Å and c = 4.616 Å (Smith et al., Inorganic Chemistry, 2015; COD 4343240). The relaxed volume is 1.8% smaller. In the measured cell, the relaxed fractional coordinates put every atom within 0.05 Å of its measured place.", "Measured: formation enthalpy -2.4 eV/atom (298.15 K, solution calorimetry).", "Measured: formation enthalpy -2300 kJ/mol, or -2.4 eV/atom (298.15 K, solution calorimetry).", "Measured: formation enthalpy -2300 kJ/mol (298.15 K, solution calorimetry).", "Measured: volume 13.10 Å³/atom (298 K, diffraction)."], "structure": {"cell": {"a": 7.466, "c": 4.615}, "sites": [["Na", "8h", 0.1973, 0.4025, 0], ["Np", "2a", 0, 0, 0], ["O", "2b", 0, 0, 0.5], ["O", "8h", 0.0783, 0.7436, 0]], "relaxed_in": "r²SCAN", "before_relaxation": {"source": "a measured one from the Crystallography Open Database", "space_group": "I4/m", "cell": {"a": 7.535, "c": 4.616}, "sites": [["Na", "8h", 0.198, 0.4032, 0], ["Np", "2a", 0, 0, 0], ["O", "2b", 0, 0, 0.5], ["O", "8h", 0.0829, 0.7407, 0]]}}, "notes_on_the_results": {"notes": ["Through its 6 O, Na shares edges with 9 Na and 3 Np, and corners with 5 Na (Na–O–Na 162 to 180°) and 1 Np. Through its 6 O, Np shares edges with 12 Na, and corners with 4 Na and 2 Np (Np–O–Np 180°).", "The relaxed crystal is itself among the listed phases, one from the Materials Project, and the Materials Project or the COD lists a sample in its space group.", "Its gap is called direct or indirect in the zone of the magnetic cell, which is 4 times as large as the crystal's primitive cell and folds its bands. r²SCAN puts the filled 5f levels of neptunium too high and the empty ones too low, so the real gap may be much wider than r²SCAN's, as it was by 1.5 to 2 eV in our tests of three dioxides.", "Its band edges weren't searched for again with spin–orbit coupling, so its gap with that may be too wide."]}, "run_times": {"relaxation_and_ground_state": ["r²SCAN single point, 11 runs: from 4 s (10 atoms, 81 k-points, light settings) to 23 s (10 atoms, 320 k-points, spin-polarised) on 4 vCPUs (AMD EPYC), summing to 2.3 min.", "r²SCAN single point, 11 runs (spin-polarised): from 7 s (40 atoms, 3×3×3 k-mesh, light settings) to 43 s (20 atoms, 192 k-points) on 16 vCPUs (AMD EPYC), summing to 3.6 min.", "r²SCAN relaxation (10 atoms, 81 k-points, spin-polarised, 7 steps): 32 s on 4 vCPUs (AMD EPYC).", "r²SCAN single point with band energies, 3 runs (40 atoms, spin-polarised): from 30 s (96 k-points, bands at 8 k-points) to 58 s (96 k-points, bands at 27 k-points) on 16 vCPUs (AMD EPYC), summing to 2.0 min.", "r²SCAN+SOC single point with band energies (40 atoms, 3×3×3 k-mesh, bands at 8 k-points): 3.8 min on 16 vCPUs (AMD EPYC).", "Together these used 2.7 vCPU-hours."]}}